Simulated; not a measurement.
{"formula": "CaY4Au5", "space_group": "P4/mmm", "property": "Bader charges", "method": {"name": "r²SCAN, with Bader's analysis of the density", "program": "our DFT code", "known_error": "In our tests on over 100 crystals, our DFT code's and VASP's mean charges of an element differed by 0.01 e in the median, and by about 0.3 e at most, in perchlorates, where our DFT code's match a calculation with all the electrons."}, "notes": ["Sites are numbered by element in the order of the structure's list, and are given only where an element's atoms differ by 0.05 e or more.", "A Bader charge is not an oxidation state: in a salt it's usually smaller, and in an alloy it also counts how the atoms share the space.", "Our own script averages the atoms' charges, and gives any maximum of the density on a bond between two like atoms of a non-metal or metalloid to those atoms.", "Electrons between the atoms, as in an electride, count as an atom's unless the density has a maximum there.", "The values leave out spin–orbit coupling."], "structure": {"cell": {"a": 3.585, "c": 18.053}, "sites": [["Ca", "1a", 0, 0, 0], ["Y", "2g", 0, 0, 0.2008], ["Y", "2g", 0, 0, 0.4007], ["Au", "1d", 0.5, 0.5, 0.5], ["Au", "2h", 0.5, 0.5, 0.1093], ["Au", "2h", 0.5, 0.5, 0.3012]], "relaxed_in": "r²SCAN", "starting_structure": "a calculated one from the Alexandria database"}, "values": {"mean_charges_e": {"Ca": 1.39, "Y": 1.74, "Au": -1.67}, "charges_of_unlike_sites_e": {"Au1": -1.74, "Au2": -1.6, "Au3": -1.7}, "mean_basin_volumes_Å3": {"Ca": 14.3, "Y": 15.5, "Au": 31.2}}, "ground_state": {"method": "r²SCAN", "program": "our DFT code", "energy_above_hull_meV_per_atom": 37, "magnetic_order": "none"}, "run_times": {"this_property": ["Our DFT code, r²SCAN single point with Bader charges (10 atoms, 392 k-points): 33 s on 4 vCPUs (AMD EPYC)."]}}